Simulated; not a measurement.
{"formula": "CoGeON", "space_group": "P4/mmm", "property": "plasma frequency and Fermi velocity", "method": {"name": "r²SCAN", "program": "The DFT code and BoltzTraP2 26.3.1", "known_error": "In our tests on 28 metals, its plasma frequencies missed the measured ones by 13% in the median and were mostly too high, most of all in the magnets Fe and FeSn, at 1.7 and 2.6 times the measured."}, "notes": ["BoltzTraP2 interpolated the bands from 3856 irreducible k-points. The sums over the Fermi surface are at 300 K, without spin–orbit coupling, averaged over magnetic domains. The plasma frequency is Drude's, unscreened. All electrons are taken to have one mean free path λ, which isn't calculated. Correlations that make electrons heavier are left out.", "These are the figures of the magnetic order that is given, and can change much with that order.", "The remaining notes are on the crystal's structure and ground state.", "r²SCAN can give a metal moments that are too large, or that the real one lacks, and can choose the wrong order."], "caution": "The crystal's structure or ground state is in some doubt; see the notes after the results.", "values": {"plasma_frequency_eV": 5.05, "rms_fermi_velocity_1e5_m_per_s": 6.85, "resistivity_times_mean_free_path_1e-16_ohm_m2": 15.1, "lowest_plasma_frequency_eV": 2.97, "highest_plasma_frequency_eV": 5.81, "resistivity_times_mean_free_path_along_best_axis_1e-16_ohm_m2": 11.3, "resistivity_times_mean_free_path_along_worst_axis_1e-16_ohm_m2": 44.8}, "structure": {"cell": {"a": 2.995, "c": 4.375}, "sites": [["Co", "1a", 0, 0, 0], ["Ge", "1d", 0.5, 0.5, 0.5], ["O", "1c", 0.5, 0.5, 0], ["N", "1b", 0, 0, 0.5]], "relaxed_in": "r²SCAN", "starting_structure": "a calculated one from the Open Quantum Materials Database"}, "ground_state": {"method": "r²SCAN", "program": "dft", "energy_above_hull_meV_per_atom": 530, "magnetic_order": "antiferromagnetic"}, "notes_on_the_results": {"notes": ["The plasma frequency is 5.81 eV in the ab plane and 2.97 along c, with a root mean square of 5.05. On their own k-mesh, these sums have 0.20 states per eV and atom at the Fermi level.", "The resistivity times λ is 11.3 × 10⁻¹⁶ Ω m² in the ab plane and 44.8 along c, with a harmonic mean of 15.1.", "The remaining notes are on the crystal's structure and ground state.", "In its magnetic order, a distortion strains the crystal by up to 0.3% and shifts atoms by up to 0.09 Å, which is averaged out in the structure that is given."]}, "run_times": {"this_property": ["r²SCAN single point with band energies, 15 runs (16 atoms, 1,536 k-points, spin-polarised): from 32 s (bands at 84 k-points) to 2.7 min (bands at 731 k-points) on 16 vCPUs (AMD EPYC), summing to 18 min.", "BoltzTraP2, band interpolation and Boltzmann transport, 4 runs (16 atoms, 14 bands): from 7 s (84 irreducible k-points) to 25 s (1,463 irreducible k-points) on 4 vCPUs (AMD EPYC), summing to 59 s.", "BoltzTraP2, band interpolation and Boltzmann transport (16 atoms, 14 bands, 3,856 irreducible k-points): 80 s on 32 vCPUs (AMD EPYC).", "Together these used 5.4 vCPU-hours."]}}